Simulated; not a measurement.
{"property": "capture of carriers at a defect's level", "host": "crystalline InGaZnO₄, with Ga and Zn ordered in rows", "formula": "InGaZnO4", "space_group": "P2/m", "defect": "N on a site of O", "symbol": "N_O", "level": "(+3/+2)", "lies_on": "site 1 of O's 4 kinds (2 Ga and 2 Zn at a mean 1.99 Å in the crystal)", "series": ["Capture at the levels of N_O in crystalline InGaZnO₄, with Ga and Zn ordered in rows", "Capture at the (+3/+2) level of N_O in crystalline InGaZnO₄, with Ga and Zn ordered in rows, alone and with a neighbouring defect", "Capture at the (+3/+2) level of defects on a site of O in crystalline InGaZnO₄, with Ga and Zn ordered in rows", "Capture at the (+3/+2) level of N on an anion's site, in several hosts"], "method": "Every value is calculated by DFT, and not measured, in our plane-wave PAW DFT code. Each is under its method's name: the screened hybrid HSE06; DD-r²SCAN, which is r²SCAN with a share of 1/ε∞ = 0.247 of unscreened exact exchange; the middle-range hybrid HISS; or plain r²SCAN, whose gap is too narrow. The cell has 168 sites, on r²SCAN's lattice, with one mean-value k-point and smooth cutoffs centred on 510 eV (HSE06 and HISS) and 540 eV (DD-r²SCAN and r²SCAN). Each charge's start came from a search of many sites, shapes and spins in r²SCAN and HSE06, on an earlier build. HSE06 relaxed those starts. To find two states that a downhill path joins, one charge's structure is then given the other charge and relaxed. Each method relaxed both states at those spins, and followed each along the line through the minima, with closed shells kept unpolarised. Lower electronic states were searched for at both minima's structures, and not at the other points. The points take a looser SCF tolerance than the default, which moved a test's energy by under 0.2 meV. Where the carrier leaves its orbital on the defect, the difference of the two curves is extended as a straight line. Levels have Kumagai and Oba's correction (Phys. Rev. B 89, 195205), and count from that method's own band edges. The ions beyond the cell are added, as a second vibration that a point charge displaces, to the relaxation energies, Huang–Rhys factors, light, barriers and cross-sections. Cross-sections follow Alkauskas, Yan and Van de Walle (Phys. Rev. B 90, 075202), on each method's anharmonic curves. All take HSE06's electron–phonon coupling with the bands within 26 meV of the edge, uncorrected for the cell's charge, and a point charge's Sommerfeld factor at HSE06's harmonic mean mass. That analysis is by our own code. There is no spin–orbit coupling, dispersion term, vibrational entropy or narrowing of the gap by vibrations.", "lab_check": {"result": "This kind missed most of the marks that were set before it was compared with measurements. Only its levels passed. The figures are HSE06's, mostly for Si, Ge and GaN, and no gate oxide or silicon nitride was checked.", "levels": "Passed in HSE06 and DD-r²SCAN, and missed in the other two. 55 of 57 were found, and missed by 0.13 eV on average (10% of the gap), and by up to 0.67. DD-r²SCAN's missed by 0.13, HISS's by 0.18 and r²SCAN's by 0.28. Differences within a host missed by 0.14 eV, which is 90% of their mean size, though those over 0.2 eV had the right sign in 93% of pairs. The only three in oxides (Ga₂O₃ and ZnO) were all about 0.4 eV too shallow (34 to 71% of their depth). HSE06's gaps of GaN and AlN are 8% too narrow, and the other hybrids' 5 to 16% too wide. Oxides' gaps may be further off.", "relaxation_energies": "Missed. 20 were too large by 0.17 eV on average (53% of the measured mean), as an offset and not a factor, and the other hybrids' were larger still. In GaN about 0.07 eV of that comes from how the measured ones are defined. Changes within a host were good to 28%, and those over 0.1 eV had the right sign in 96% of pairs. Ten phonon energies were 37% too low, largely as they leave out the ions beyond the cell.", "light": "Missed. All 16 energies were too low, by 0.45 eV on average (17%; DD-r²SCAN's missed by 12% and HISS's by 11%) and by up to 1.3 in ZnO, though changes over 0.2 eV within a host all had the right sign. Ten widths in GaN were within 11% on average, but their order was unreliable.", "cross_sections": "Missed badly. 30 of 44 got a value. The 16 that release under three times their relaxation energy were off by a median factor of 10, and by up to 10⁵. The other 14 were off by a median factor of about 6,000, and by up to 10¹⁰ or more, nearly all too low, as were all 7 at attractive centres.", "barriers": "Missed. The cross-sections' own had a value for only 11, which missed by 0.02 eV on average, or as much as their size. Of the 16 classical barriers on the curves, 8 were under 0.1 eV, and the rest were 0.12 to 2.3 eV. So a high barrier or a small cross-section here doesn't show that the real capture is slow."}, "known_error": "A random sample, of 69 levels of 25 defects, was repeated in HSE06 in a cell about twice as large, at one k-point. In gaps over 2 eV the levels moved by 0.3% of the gap on average, the relaxation energies by 1.5% of their mean and the barriers by 5% of theirs. In narrower gaps those were 1.3%, 7% and 27%, the last mostly in a few cases. Cross-sections typically moved under twofold, but at worst by over 10⁵ (in Ge). By the later, fuller set of those repeats, about one in nine distances between the minima, and one in seven Huang–Rhys factors, moved by 10% or more. Searching 26 crossings in all coordinates changed their barriers by about 20% of their mean, and lowered 5 by over 0.1 eV. In a small cell, VASP's HSE06 repeated 172 sums of the two relaxation energies to 0.3% of their mean in the wider gaps, and to 0.5% in the narrower. In one more it ended in another electronic state, and was 55% higher. A barrier that rests on an extended curve is rough. Searching 61 defects again, with three times the random moves, found a lower state at 7 of their 183 stable charges (4%).", "definitions": "Q is the mass-weighted distance along the straight line from the higher charge's minimum (x = 0) to the lower's (x = 1). A charge's relaxation energy is its energy at the other's structure above its own minimum. Its phonon energy is from the cell's curvature along Q about that minimum, and its Huang–Rhys factor counts the phonons in its relaxation. A barrier on the curves is the least classical energy at which the two states meet, with the carrier at its band's edge. Tunnelling or a crossing off the line can make a real activation energy far lower, and a repulsive centre's field adds to it. Marcus's is (released − λ)²/4λ, for the mean relaxation energy λ, where the two are within twofold. A capture is inverted if it releases more than the final charge's relaxation energy. Light's energies are vertical ones, between the level and that band's edge. They're given where they lie in the gap and both charges keep the carrier on the defect, and don't show that it glows. A width is at half height, for a Gaussian. It takes one vibration along the line for all those in the cell, and so is narrower than they would give wherever soft and stiff ones both take part. A cross-section is for direct capture by many phonons alone, into one final structure, and is the coefficient over √(3kT/m), with the density-of-states mass. It leaves out capture through excited or hydrogen-like states, other vibrations, Auger capture and light, so a real one can be far larger. The carrier is taken to be in its band, though many oxides trap holes by themselves. A host's atom between the sites, with an empty site beside it, has sometimes just swung aside by about 1 Å, with its bonds whole. A small v is a vacancy.", "notes_with_values_in_HSE06_unless_they_name_another_method": ["Some of these results are doubtful; see the notes after them."], "band_gap_eV": {"HSE06": 3.02, "DD-r²SCAN": 4.08, "HISS": 4.04, "r²SCAN": 1.79}, "level_above_valence_band_eV": {"HSE06": 1.05, "DD-r²SCAN": 1.66, "HISS": 1.57, "r²SCAN": 0.14}, "distance_between_the_minima_u½Å": {"HSE06": 5.19, "DD-r²SCAN": 5.24, "HISS": 5.05, "r²SCAN": 5.0}, "longest_move_of_an_atom_Å": {"HSE06": 0.41, "DD-r²SCAN": 0.4, "HISS": 0.37, "r²SCAN": 0.41}, "part_of_each_relaxation_energy_from_ions_beyond_the_cell_eV": 0.26, "states": [{"charge": 3, "net_spin_μB": 2, "structure_in_HSE06": "One N lies 0.73 Å from a 4-fold site of O, with 1 O at 1.24 Å, 1 Ga at 2.20 Å and 2 Zn at 2.22 to 2.23 Å. One O lies between the sites, with 1 N at 1.24 Å, 1 Zn at 2.19 Å, 1 In at 2.43 Å and 2 O at 2.72 Å. A 4-fold site of O is empty, 2.38 Å from the N and 1.17 Å from the O. Those two atoms are 1.24 Å apart. Of the host's other atoms, these have drawn together: In–O from 3.38 to 2.48 Å.", "relaxation_is_a_rough_one_from_an_extended_curve_in": "r²SCAN", "relaxation_energy_eV": {"HSE06": 1.34, "DD-r²SCAN": 1.46, "HISS": 1.54, "r²SCAN": 0.99}, "phonon_energy_meV": {"HSE06": 20, "DD-r²SCAN": 21, "HISS": 21, "r²SCAN": 20}, "Huang_Rhys_factor": {"HSE06": 56.0, "DD-r²SCAN": 61.0, "HISS": 64.0, "r²SCAN": 41.0}}, {"charge": 2, "net_spin_μB": 1, "structure_in_HSE06": "One N lies 0.58 Å from a 4-fold site of O, with 1 O at 1.36 Å, 1 Ga at 1.96 Å and 2 Zn at 2.03 to 2.22 Å. One O lies between the sites, with 1 N at 1.36 Å, 1 Zn at 1.99 Å and 1 In at 2.21 Å. A 4-fold site of O is empty, 2.60 Å from the N and 1.25 Å from the O. Those two atoms are 1.36 Å apart.", "relaxation_energy_eV": {"HSE06": 1.6, "DD-r²SCAN": 1.71, "HISS": 1.78, "r²SCAN": 1.39}, "phonon_energy_meV": {"HSE06": 23, "DD-r²SCAN": 24, "HISS": 25, "r²SCAN": 22}, "Huang_Rhys_factor": {"HSE06": 61.0, "DD-r²SCAN": 64.0, "HISS": 65.0, "r²SCAN": 54.0}}], "electron_capture": {"reaction": "N_O(+3) + e⁻ → N_O(+2)", "centre": "attractive", "energy_released_eV": {"HSE06": 1.97, "DD-r²SCAN": 2.43, "HISS": 2.47, "r²SCAN": 1.65}, "barrier_rests_on_an_extended_curve_in": "HSE06, DD-r²SCAN and r²SCAN", "barrier_on_the_curves_eV": {"HSE06": 0.02, "DD-r²SCAN": 0.09, "HISS": 0.07, "r²SCAN": 0.02}, "Marcus's_barrier_eV": {"HSE06": 0.04, "DD-r²SCAN": 0.11, "HISS": 0.1, "r²SCAN": 0.04}, "emitted_light_eV": {"HSE06": 0.37, "DD-r²SCAN": 0.71, "HISS": 0.69, "r²SCAN": 0.26}, "its_width_at_0_K_eV": {"DD-r²SCAN": 0.5, "HISS": 0.52}, "absorbed_light_that_frees_the_carrier_eV": {"DD-r²SCAN": 3.89, "HISS": 4.01}, "doubts_on_the_cross_section": "With the coupling at N_O(+3) instead, HSE06 gives 2.1e-14 cm². An attractive centre often captures much faster through its hydrogen-like states.", "direct_multiphonon_cross_section_at_300_K_cm²": {"HSE06": 1.7e-15, "DD-r²SCAN": 2.6e-16, "HISS": 3.6e-16, "r²SCAN": 2.4e-15}, "its_range_among_the_hybrids_in_decades": 0.8, "in_HSE06": {"coupling_eV_per_u½Å": 0.0024, "coupling_taken_at": "N_O(+2)", "Sommerfeld_factor_at_300_K": 21.0, "coefficient_at_300_K_cm³_per_s": 4e-08, "cross_section_cm²": {"150 K": 2.7e-15, "450 K": 1.3e-15}, "its_activation_energy_near_300_K_eV": -0.02}}, "hole_capture": {"reaction": "N_O(+2) + h⁺ → N_O(+3)", "centre": "repulsive", "energy_released_eV": {"HSE06": 1.05, "DD-r²SCAN": 1.66, "HISS": 1.57, "r²SCAN": 0.14}, "barrier_on_the_curves_eV": {"HSE06": 0.02, "DD-r²SCAN": 0.01, "HISS": 0.0}, "Marcus's_barrier_eV": {"HSE06": 0.03, "DD-r²SCAN": 0.0, "HISS": 0.0, "r²SCAN": 0.23}, "emitted_light_eV": {"DD-r²SCAN": 0.2}, "absorbed_light_that_frees_the_carrier_eV": {"HSE06": 2.65, "DD-r²SCAN": 3.37, "HISS": 3.35, "r²SCAN": 1.53}, "doubts_on_the_cross_section": "A point charge overstates the repulsion of so heavy or weakly screened a carrier.", "direct_multiphonon_cross_section_at_300_K_cm²": {"HSE06": 4.5e-22, "DD-r²SCAN": 8.2e-22, "HISS": 9.2e-22, "r²SCAN": "under 1e-24"}, "its_range_among_the_hybrids_in_decades": 0.3, "in_HSE06": {"coupling_eV_per_u½Å": 0.0028, "coupling_taken_at": "N_O(+3)", "Sommerfeld_factor_at_300_K": 1.3e-06, "coefficient_at_300_K_cm³_per_s": 3.7e-15, "cross_section_cm²": {"150 K": 7e-24, "450 K": 3.1e-21}, "its_activation_energy_near_300_K_eV": 0.13}}, "agreement_between_methods": {"the_level_lies": {"in the gap's lower half": "HSE06, DD-r²SCAN, HISS and r²SCAN"}, "the_lower_barrier_on_the_curves_is": {"neither, within 0.05 eV or both too high": "HSE06", "the hole's": "DD-r²SCAN and HISS", "the electron's": "r²SCAN"}, "the_electron's_capture_is": {"inverted": "HSE06, DD-r²SCAN, HISS and r²SCAN"}, "the_hole's_capture_is": {"not inverted": "HSE06 and r²SCAN", "inverted": "DD-r²SCAN and HISS"}, "range_of_λ_among_the_hybrids_as_percent_of_its_mean": 12}, "atoms_in_HSE06": {"orbital_that_takes_the_carrier": "By Löwdin's projections at x = 0.5 and one k-point, which can make like atoms differ, it has 43% on N1 (mostly p) and 31% on O1 (mostly p), and 1% on the half of the atoms that is furthest from the defect.", "bonds_and_near_distances_that_change_most_Å_from_+3_to_+2": ["In3–O7 2.479 → 3.168", "O7–Ga2 2.802 → 2.237", "Ga1–N1 2.202 → 1.961", "In3–O1 2.426 → 2.215", "Zn2–N1 2.223 → 2.025", "In3–O2 2.477 → 2.281"], "columns": "atom | place at x = 0, in Å from the defect's middle | move to x = 1, in Å | moments at x = 0 and 1, in μB | Bader charges likewise", "nearest_atoms": ["N1 | 0.03 0.81 0.89 | 0.01 0.20 0.10 | 0.97 0.56 | -0.18 -0.56", "O1 | 0.02 0.06 -0.10 | 0.06 0.04 0.07 | 0.64 0.23 | -0.61 -0.81", "Zn1 | -0.04 -1.30 1.61 | -0.01 0.15 -0.09 | 0.05 0.04 | 1.33 1.35", "Ga1 | 1.79 2.10 1.18 | -0.09 -0.07 -0.03 | 0.07 0.02 | 1.96 1.94", "Zn2 | -1.79 2.07 1.07 | 0.07 -0.09 0.07 | 0.07 0.04 | 1.35 1.34", "In1 | 1.77 -1.88 -1.88 | -0.01 0.02 -0.02 | 0.00 0.00 | 1.95 1.94", "In2 | -1.85 -1.92 -1.92 | 0.02 0.04 -0.03 | 0.00 0.00 | 1.95 1.94", "In3 | -0.07 1.23 -2.22 | 0.05 -0.01 0.28 | 0.02 0.02 | 1.98 1.99", "O2 | 1.69 2.11 -0.72 | 0.04 0.02 -0.08 | 0.04 0.01 | -1.31 -1.32", "O3 | 1.59 0.05 -2.67 | -0.02 0.02 -0.05 | 0.01 0.00 | -1.28 -1.29", "O4 | -0.04 -2.66 -2.81 | 0.01 0.00 -0.01 | 0.00 0.00 | -1.30 -1.30", "O5 | -1.67 2.03 -0.90 | -0.05 0.03 0.03 | 0.03 0.02 | -1.29 -1.29", "O6 | -1.71 -0.01 -2.81 | 0.10 0.06 -0.03 | 0.00 0.00 | -1.30 -1.31", "O7 | -0.10 1.05 -4.69 | 0.02 -0.03 -0.41 | 0.00 0.00 | -1.34 -1.34", "Ga2 | -0.06 1.04 -7.49 | -0.01 -0.01 0.16 | 0.00 0.00 | 1.97 1.99"]}, "curves_in_HSE06": {"columns": "x | Q in u½Å | the cell's energy in eV above its own minimum, of N_O(+3) | of N_O(+2). Brackets mark a point that the curve leaves out, as one charge's electrons are changing their state there or before it, and a dash one that wasn't obtained.", "points": ["-0.98 | -5.12 | 2.699 | –", "-0.80 | -4.18 | 1.484 | –", "-0.59 | -3.08 | 0.669 | –", "-0.35 | -1.80 | 0.190 | (2.180)", "0.00 | 0.00 | 0.000 | 1.337", "0.25 | 1.30 | 0.076 | 0.789", "0.50 | 2.60 | 0.286 | 0.373", "0.75 | 3.90 | 0.620 | 0.100", "1.00 | 5.19 | 1.079 | 0.000", "1.30 | 6.76 | (1.749) | 0.181", "1.54 | 7.98 | – | 0.644", "1.76 | 9.12 | – | 1.456", "1.96 | 10.17 | – | 2.672"]}, "host_crystal": {"primitive_cell_Å": ["6.6346 0.0248 0.0275", "-1.6479 2.8543 0.0000", "1.6985 0.9806 8.6074"], "supercell_matrix": [[-2, -3, 1], [0, 3, -1], [-1, -3, -1]], "nearest_image_Å": 13.2, "means_over_directions_in_r²SCAN": {"optical_permittivity": 4.05, "static_permittivity": 11.9, "mean_longitudinal_optical_phonon_meV": 70}, "masses_of_one_band_and_valley_in_HSE06": {"electron": {"density_of_states": 0.25, "harmonic_mean": 0.25}, "hole": {"density_of_states": 2.1, "harmonic_mean": 1.7}}}, "notes_on_the_results": {"notes_with_values_in_HSE06_unless_they_name_another_method": ["N_O(+3) is never the lowest charge (a negative U), by at least 0.42 eV: +4 and 0 are equal at 1.07 eV from the valence band's edge, though their lowest states and its own aren't all on one kind of site.", "In the search for starts N_O(+3) had another spin within 0.1 eV, so its spin is undecided.", "N_O(+2) is never the lowest charge (a negative U), by at least 0.40 eV: +4 and 0 are equal at 1.07 eV from the valence band's edge, though their lowest states and its own aren't all on one kind of site.", "In HSE06, DD-r²SCAN and HISS the charge correction of N_O(+3) is large or fits poorly, so the level is less sure."]}, "run_times": ["HSE06 relaxation and search for lower electronic states in our DFT code, 3 runs (168 atoms): 26 to 36 s each on one H200.", "HSE06 in our DFT code: both charges' relaxations, the points of both curves, and the searches for lower electronic states (168 atoms): 244 s on one H100.", "HSE06 relaxation of the perfect supercell, and band edges in the primitive cell, in our DFT code (168 atoms): 20 s on one H200.", "HSE06 electron–phonon couplings with the band edges in our DFT code (168 atoms): 170 s on one H200.", "DD-r²SCAN in our DFT code: both charges' relaxations, the points of both curves, and the searches for lower electronic states (168 atoms): 304 s on one H200.", "DD-r²SCAN relaxation of the perfect supercell, and band edges in the primitive cell, in our DFT code (168 atoms): 27 s on one H200.", "HISS in our DFT code: both charges' relaxations, the points of both curves, and the searches for lower electronic states (168 atoms): 296 s on one H200.", "HISS relaxation of the perfect supercell, and band edges in the primitive cell, in our DFT code (168 atoms): 41 s on one H200.", "r²SCAN in our DFT code: both charges' relaxations, the points of both curves, and the searches for lower electronic states (168 atoms): 1,148 s on 32 vCPUs (AMD EPYC).", "r²SCAN relaxation of the perfect supercell, and band edges in the primitive cell, in our DFT code (168 atoms): 18 s on 32 vCPUs (AMD EPYC)."]}